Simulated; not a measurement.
{"formula": "GdMoO4Br", "space_group": "P-1", "property": "band gap", "method": {"name": "HSE06, without phonons or spin–orbit coupling", "program": "dft", "known_error": "In our tests on 25 oxides of early transition metals to which it gave 2 to 4 eV, HSE06 missed the measured gap, mostly an edge of absorption, by 0.4 eV on average, and was usually too wide."}, "notes": ["The least direct gap is taken within one spin.", "HSE06 with spin–orbit coupling isn't set up here for magnets.", "Coordinates of k are in the reciprocal axes of the conventional cell.", "The remaining notes are on the crystal's structure and ground state.", "r²SCAN can choose the wrong magnetic order, or give one to a crystal that really has none."], "caution": "The crystal's structure or ground state is in some doubt; see the notes after the results.", "structure": {"cell": {"a": 6.911, "b": 7.283, "c": 11.048, "alpha": 105.4, "beta": 107.39, "gamma": 92.94}, "sites": [["Gd", "2i", 0.1099, 0.3487, 0.2323], ["Gd", "2i", 0.1474, 0.1226, 0.7316], ["Mo", "2i", 0.2314, 0.814, 0.1336], ["Mo", "2i", 0.2742, 0.5929, 0.6289], ["O", "2i", 0.1047, 0.0173, 0.1795], ["O", "2i", 0.1236, 0.6516, 0.2006], ["O", "2i", 0.1586, 0.7932, 0.7003], ["O", "2i", 0.1688, 0.7291, 0.9612], ["O", "2i", 0.1729, 0.5091, 0.4547], ["O", "2i", 0.2125, 0.4184, 0.7009], ["O", "2i", 0.4609, 0.3527, 0.3276], ["O", "2i", 0.5031, 0.1323, 0.7937], ["Br", "2i", 0.2422, 0.014, 0.482], ["Br", "2i", 0.31, 0.2869, 0.0207]], "relaxed_in": "r²SCAN", "starting_structure": "a calculated one from the Materials Project"}, "values": {"band_gap_eV": 2.89, "gap_type": "between opposite spins", "valence_top_at": "zone-boundary point k = (0, 0.5, −0.5)", "conduction_bottom_at": "zone-boundary point k = (0.5, 0, −0.5)", "least_direct_gap_eV": 3.21, "least_direct_gap_at": "zone-boundary point k = (0, 0.5, −0.5)", "band_gap_with_spin_orbit_eV": null}, "ground_state": {"method": "r²SCAN", "program": "dft", "energy_above_hull_meV_per_atom": 0, "band_gap_eV": 2.17, "magnetic_order": "ferrimagnetic", "kind_of_order_is_decided_in_this_method": false}, "notes_on_the_results": {"notes": ["The valence top is in the spin of the negative moments, and the conduction bottom in the other.", "The remaining notes are on the crystal's structure and ground state.", "Learned potentials relaxed some other structures of this formula and put them higher, and DFT didn't calculate them, so one may still be lower.", "The magnetic order is undecided, since the lowest states are too close to rank with confidence. Its opposed Gd moments are equal, as in an antiferromagnet, and it counts as ferrimagnetic only because no symmetry relates their sites."]}, "run_times": {"this_property": ["HSE06 single point with band energies (28 atoms, 18 k-points, bands at 6 k-points, spin-polarised): 69 s on 32 vCPUs (AMD EPYC)."]}}